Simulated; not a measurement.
{"material": "amorphous ZrO₂", "defect": "electrons trapped by the film itself, singly and as a closed-shell pair", "method": "These results are calculated by density functional theory, in the hybrid HSE06 unless a key names another functional. The film is modelled by 6 periodic cells, with no surface, which were chosen from 12 for a low energy and a wide gap. First the learned potential PET-MAD-S 1.6 quenched them from the melt at about 70 K/ps, with springs to keep hot anions from pairing. r²SCAN then aged each by keeping whichever of over 100 local disturbances lowered it, and r²SCAN+rVV10 relaxed it to zero stress. Plain r²SCAN then relaxed its atoms once more. Each site is one cell, with the deepest trap that was found in it at each charge. A pair can lie elsewhere than a single carrier, or switch several bonds, so U needn't be one trap's. Our plane-wave PAW DFT code relaxed each charge at fixed volume and spin, first in r²SCAN (500 eV) from distorted starts and from the neighbouring charges' structures, and then in HSE06 (450 eV) from the best of those, at Γ. Spin–orbit coupling and zero-point motion are left out. Charged cells have Kumagai and Oba's correction, and vertical levels that of Gake et al., both in our own code, with the film's dielectric constants from perturbation theory in r²SCAN, at Γ in one to three of its cells.", "known_error": "In our tests, mostly on vacancies, H and main-group guests in oxides and nitrides, a site's thermodynamic level in HSE06 moved by 0.05 eV in VASP at the same structures (root mean square), by 0.2 in a cell four times as large, and by 0.2 with 60% more starts, which moved a mean of six sites by 0.1. Most hardly moved, and a few by 1 eV or more. Those starts moved HSE06's vertical levels by 0.4 eV, and formation energies in both HSE06 and r²SCAN by 0.2, apart from two sites in Si₃N₄. Where we compared them, HSE06's gaps of such cells lay from about 1.5 eV under measured ones (SiO₂ and AlN) to about 1 over (Nb₂O₅), so whether a level near an edge is in a real film's gap isn't settled.", "check_against_measurements": "In HSE06, eleven vertical levels in amorphous oxides were 0.9 eV from measured absorption, photoemission and detrapping energies (root mean square), which misses our bar of 0.6, though an absorption also has the attraction that these leave out. The error in a change was 1.2 eV, against 2.1 for predicting none. HSE06's thermodynamic levels in two silicate glasses failed against redox potentials in melts: under 80% of pairs were in order, and changes were worse than predicting none. A melt compensates each charge and these cells don't, and the errors follow the defect's charge, by about 1 eV for each unit.", "definitions": "A level is the Fermi level at which two relaxed charges are equal in energy, whatever barrier lies between them. A vertical level keeps the atoms of its first charge, and has no attraction between electron and hole. Each method's edges are its own highest filled and lowest empty levels of the same cell with nothing added. They can be tail states, and they and the film's own traps can lie on the miscoordinated atoms that a fast quench leaves. U is the level at which a charge gains an electron less that at which it loses one. A carrier counts as spread if under about half of it lies in a sphere of 15 atoms' volume. So small a cell can't hold a shallow, hydrogen-like state. A state with no unpaired electron is spin-restricted. Each method has its own state of each charge, which is the lowest that it found, except that one with a spread carrier has to be 0.7 eV lower to count. Charges that weren't tried can be lower, as the film itself can trap further carriers. A bond is any contact within 0.45 Å of the covalent radii's sum that no third atom bridges at over 80°. An atom's spin or share is that in its Voronoi cell.", "charges_tried": ["0", "−1", "−2"], "site": "3 of 6", "the_host_cells_atoms_by_number_of_bonds_in_r2scan": {"O": {"2": 2, "3": 44, "4": 26}, "Zr": {"5": 1, "6": 14, "7": 17, "8": 4}}, "structure_before_relaxing_made_from_the_r2scan_host": {"lattice_angstrom": [[10.934, -0.122, 0.162], [-0.114, 11.28, 0.072], [0.161, 0.07, 10.862]], "positions_angstrom": {"O1": [3.13, 9.31, 3.2], "O2": [2.6, 5.38, 9.8], "O3": [5.47, 4.79, 5.38], "O4": [10.8, 6.61, 10.31], "O5": [4.55, 7.03, 3.26], "O6": [2.62, 10.76, 8.12], "O7": [4.6, 0.75, 9.43], "O8": [3.43, 4.46, 2.07], "O9": [6.38, 7.21, 7.99], "O10": [10.29, 1.44, 11.53], "O11": [7.09, 6.42, 3.68], "O12": [6.81, 1.28, 4.74], "O13": [9.45, -0.11, 6.65], "O14": [0.7, 9.49, 3.93], "O15": [7.52, 9.7, 7.96], "O16": [8.4, 7.69, 9.93], "O17": [2.09, 2.19, 8.44], "O18": [2.09, 0.56, 2.9], "O19": [9.95, 2.79, 7.47], "O20": [8.09, 10.7, 4.19], "O21": [4.83, 9.09, 8.9], "O22": [7.8, 10.85, 10.19], "O23": [1.36, 7.56, 6.01], "O24": [4.35, 2.72, 0.36], "O25": [3.5, 4.63, 7.32], "O26": [9.49, 7.07, 3.08], "O27": [10.01, 9.75, 10.71], "O28": [7.24, 2.45, 10.12], "O29": [2.85, 8.97, 0.73], "O30": [9.56, 6.37, 6.43], "O31": [8.59, 5.69, 1.14], "O32": [11.3, 3.45, 9.98], "O33": [6.01, 9.33, 2.89], "O34": [0.92, 5.54, 1.14], "O35": [10.4, 11.09, 2.65], "O36": [4.42, 11.37, 4.52], "O37": [10.81, 5.21, 4.39], "O38": [1.76, 3.09, 3.58], "O39": [4.76, 0.81, 1.92], "O40": [8.69, 3.93, 5.16], "O41": [4.44, 7.04, 6.27], "O42": [0.84, 10.7, 6.16], "O43": [-0.87, 3.77, 2.12], "O44": [10.79, 1.36, 4.8], "O45": [3.03, 5.32, 4.55], "O46": [4.48, 3.01, 3.83], "O47": [6.97, 3.86, 3.37], "O48": [7.43, 1.69, 7.17], "O49": [7.08, 4.29, 7.31], "O50": [3.61, 6.7, 0.73], "O51": [1.58, 7.08, 3.39], "O52": [0.49, 8.33, 1.2], "O53": [8.52, -2.15, 1.88], "O54": [2.6, 1.38, 5.91], "O55": [9.32, 8.7, 5.12], "O56": [7.27, 0.68, 1.59], "O57": [3.28, 9.25, 5.98], "O58": [-0.09, 0.63, 8.6], "O59": [2.0, -0.06, 10.96], "O60": [5.85, 5.12, 1.22], "O61": [8.75, 4.98, 9.45], "O62": [4.89, 2.57, 6.55], "O63": [2.16, 8.43, 9.18], "O64": [5.61, 5.13, 9.49], "O65": [1.75, 2.48, 11.95], "O66": [5.15, 10.12, 0.27], "O67": [11.18, 5.35, 8.0], "O68": [6.61, 9.12, 5.47], "O69": [5.36, 10.92, 7.0], "O70": [6.27, 7.72, 11.27], "O71": [10.48, 8.63, 8.12], "O72": [1.26, 3.57, 6.27], "Zr73": [6.75, 3.14, 5.47], "Zr74": [9.7, 6.71, 8.46], "Zr75": [10.09, 10.6, 4.74], "Zr76": [8.11, 3.04, 8.47], "Zr77": [9.52, 7.8, 0.93], "Zr78": [0.22, 1.96, 2.57], "Zr79": [1.01, 1.56, 10.16], "Zr80": [1.61, 5.07, 3.0], "Zr81": [6.15, 0.06, 3.25], "Zr82": [8.96, -0.27, 1.03], "Zr83": [0.53, 1.47, 6.7], "Zr84": [10.26, 4.59, 0.39], "Zr85": [1.49, 9.95, 1.99], "Zr86": [1.77, 4.26, 8.33], "Zr87": [3.31, 3.48, 5.48], "Zr88": [4.24, 4.82, 10.97], "Zr89": [5.41, 5.53, 7.36], "Zr90": [6.99, 5.89, -0.26], "Zr91": [7.69, 8.39, 3.82], "Zr92": [8.64, 5.02, 3.35], "Zr93": [4.13, 0.97, 7.46], "Zr94": [3.44, 10.21, 9.93], "Zr95": [5.26, 5.06, 3.3], "Zr96": [5.36, 8.72, 6.94], "Zr97": [4.59, 8.38, 1.72], "Zr98": [3.38, 2.28, 2.22], "Zr99": [1.96, 7.23, 10.82], "Zr100": [10.34, 4.45, 6.24], "Zr101": [7.32, 11.15, 6.26], "Zr102": [2.62, 10.86, 4.73], "Zr103": [10.79, 7.36, 4.73], "Zr104": [9.37, 10.25, 8.75], "Zr105": [3.12, 7.51, 4.69], "Zr106": [1.57, 9.12, 7.35], "Zr107": [6.62, 9.15, 9.83], "Zr108": [5.93, 1.19, 10.98]}}, "gap_in_hse06_ev": 5.15, "gap_in_r2scan_ev": 3.99, "levels": [{"charges": "0/−1", "above_valence_edge_in_hse06_ev": 4.53, "below_conduction_edge_in_hse06_ev": 0.61, "above_valence_edge_in_r2scan_ev": 3.73}, {"charges": "−1/−2", "above_valence_edge_in_hse06_ev": 4.75, "below_conduction_edge_in_hse06_ev": 0.39, "above_valence_edge_in_r2scan_ev": 3.99}, {"charges": "0/−2", "above_valence_edge_in_hse06_ev": 4.64, "below_conduction_edge_in_hse06_ev": 0.5, "above_valence_edge_in_r2scan_ev": 3.86}], "vertical_levels": [{"from_charge": "−1", "to_charge": "0", "above_valence_edge_in_hse06_ev": 3.38, "below_conduction_edge_in_hse06_ev": 1.76}, {"from_charge": "−2", "to_charge": "−1", "above_valence_edge_in_hse06_ev": 3.87, "below_conduction_edge_in_hse06_ev": 1.28}], "u_by_charge_in_hse06_ev": {"−1": 0.22}, "states_in_hse06": [{"charge": "0", "unpaired_electrons": 0, "lowest_of_the_charges_tried_at_fermi_levels": "below 4.53 eV", "unpaired_electrons_tried_in_either_method": [0], "starts": {"HSE06": 1, "r²SCAN": 2}, "largest_force_ev_per_angstrom": 0.014}, {"charge": "−1", "unpaired_electrons": 1, "carriers": "bound", "lowest_of_the_charges_tried_at_fermi_levels": "above 4.53 eV and below 4.75 eV", "correction_included_in_hse06_ev": 0.07, "atoms_with_most_spin": [{"atom": "Zr100", "spin": 0.3, "bonds": "O at 2.06, O at 2.10, O at 2.11, O at 2.12, O at 2.15, O at 2.16 Å"}, {"atom": "Zr74", "spin": 0.26, "bonds": "O at 2.03, O at 2.09, O at 2.19, O at 2.20, O at 2.23, O at 2.24 Å"}], "other_minima": [{"uncorrected_energy_over_this_in_hse06_ev": 0.34, "unpaired_electrons": 1}, {"uncorrected_energy_over_this_in_hse06_ev": 0.4, "unpaired_electrons": 1}], "unpaired_electrons_tried_in_either_method": [1], "starts": {"HSE06": 6, "r²SCAN": 10}, "largest_force_ev_per_angstrom": 0.022, "relaxed_positions_of_atoms_that_moved_over_0.15_angstrom": {"O30": [9.71, 6.48, 6.37], "O61": [8.75, 4.92, 9.62]}}, {"charge": "−2", "unpaired_electrons": 0, "carriers": "bound", "lowest_of_the_charges_tried_at_fermi_levels": "above 4.75 eV", "correction_included_in_hse06_ev": 0.29, "trapped_pairs": [{"what": "a pair of electrons", "mainly_on": [{"atom": "Zr100", "share": 0.25, "bonds": "O at 2.08, O at 2.11, O at 2.12, O at 2.16, O at 2.17, O at 2.20 Å"}, {"atom": "Zr74", "share": 0.25, "bonds": "O at 2.03, O at 2.09, O at 2.23, O at 2.24, O at 2.31, O at 2.33 Å"}, {"atom": "Zr76", "share": 0.13, "bonds": "O at 1.98, O at 2.06, O at 2.07, O at 2.08, O at 2.21 Å"}]}], "unpaired_electrons_tried_in_either_method": [0], "starts": {"HSE06": 1, "r²SCAN": 14}, "largest_force_ev_per_angstrom": 0.009, "relaxed_positions_of_atoms_that_moved_over_0.15_angstrom": {"O30": [9.75, 6.5, 6.35], "O48": [7.51, 1.78, 7.07], "O61": [8.74, 4.88, 9.73], "O64": [5.61, 5.27, 9.55], "O67": [11.32, 5.4, 8.03], "Zr74": [9.64, 6.47, 8.44], "Zr76": [8.25, 3.2, 8.38]}}]}